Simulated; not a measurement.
{"formula": "ScCuSi", "space_group": "P2_1/m", "property": "orbital make-up of the electronic states", "method": {"name": "r²SCAN, with Löwdin's projections of the states", "program": "our DFT code", "known_error": "In our tests on 61 crystals, our DFT code and VASP agreed within 0.05 eV on a centre and 1 point on a share nine times in ten, but another choice of orbitals often changes a share by 10 to 60% of itself, and typically moves a centre by 0.1 eV, or by 0.3 for an early metal's d and 0.7 for a metal's p."}, "notes": ["Our DFT code projects the states on free atoms' orbitals, made orthogonal by Löwdin's method, and our own script averages over energy, so counts and shares are approximate.", "A shell's centre is the mean energy of the middle 80% of its filled states, over all its element's atoms, and its marks are the means around their 10% and 90% points. Its count includes its share of the bonds, so a formally empty shell has one too.", "Energies are from the Fermi level, and states are counted down to −12 eV, or −17 for Sc 3d and Si 3p. A shell may have gaps between its marks, so its centre is a mean and needn't be a level. Weight in a distant band can pull a mark far out, and the centre too.", "Densities of states are of both spins, and are converged to about 5%, except beside narrow peaks and in dips. Those at the Fermi level are averaged over about 0.1 eV, so beside a steep edge they take in its tail.", "The rest of the states lies in shells that aren't named, such as most elements' outer s, or in no orbital, as between the atoms. Most metals' empty p shells aren't projected on, so their neighbours' counts and shares take in part of that weight.", "The d shell of Sc is wide enough to take in part of the neighbours' states, so its weight in the filled states and at the Fermi level can be too high."], "structure": {"cell": {"a": 6.44, "b": 3.952, "c": 10.931, "beta": 90.05}, "sites": [["Sc", "2e", 0.0022, 0.25, 0.198], ["Sc", "2e", 0.5067, 0.25, 0.1286], ["Sc", "2e", 0.663, 0.25, 0.423], ["Cu", "2e", 0.0077, 0.25, 0.5896], ["Cu", "2e", 0.1577, 0.25, 0.9578], ["Cu", "2e", 0.6569, 0.25, 0.7058], ["Si", "2e", 0.2332, 0.25, 0.4068], ["Si", "2e", 0.2792, 0.25, 0.7479], ["Si", "2e", 0.7741, 0.25, 0.9258]], "relaxed_in": "r²SCAN", "starting_structure": "a calculated one from the Alexandria database"}, "values": {"filled_shells": {"Sc 3d": {"electrons_per_atom": 2.0, "centre_eV": -2.42, "lower_mark_eV": -6.6, "upper_mark_eV": -0.6}, "Cu 3d": {"electrons_per_atom": 9.7, "centre_eV": -3.88, "lower_mark_eV": -4.8, "upper_mark_eV": -2.7}, "Si 3p": {"electrons_per_atom": 3.5, "centre_eV": -3.2, "lower_mark_eV": -5.7, "upper_mark_eV": -1.1}}, "states_at_the_fermi_level_per_eV_per_atom": 0.13, "mean_states_per_eV_per_atom_in_ranges_from_the_fermi_level": {"−1.5 to 0 eV": 0.4, "−0.3 to 0 eV": 0.12, "0 to 0.3 eV": 0.22, "0 to 1.5 eV": 0.58}, "shares_at_the_fermi_level_percent": {"Sc 3d": 62, "Si 3p": 19, "Cu 3d": 9, "the rest": 11}, "states_at_the_fermi_level_per_eV_per_atom_of_its_element": {"Sc 3d": 0.24, "Cu 3d": 0.033, "Si 3p": 0.072}}, "ground_state": {"method": "r²SCAN", "program": "our DFT code", "energy_above_hull_meV_per_atom": 0, "magnetic_order": "none"}, "notes_on_the_results": {"notes": ["Within 1.5 eV of the Fermi level the density of states, per eV and atom and averaged over about 0.1 eV, is highest (0.87) at +1.35 eV. Within 1.5 eV of the Fermi level it is lowest (0.10) at −0.10 eV."]}, "run_times": {"this_property": ["Our DFT code, r²SCAN single point with density of states (18 atoms, 216 k-points, 1,020-point k-mesh for the density of states): 79 s on 16 vCPUs (Intel Xeon)."]}}